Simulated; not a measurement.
{"formula": "CaMgNiH4", "space_group": "P2_13", "property": "electric field gradients and quadrupole couplings", "method": {"name": "r²SCAN", "program": "our DFT code", "known_error": "In our tests on 74 crystals, 83 quadrupole couplings of various elements lay typically 10% from the measured ones, and within 25% four times in five, though small ones can be far off."}, "notes": ["The gradients are for atoms at rest. Vzz is the tensor's principal value of largest size. A coupling is the size of eQVzz/h, for the isotope's tabulated quadrupole moment Q (Stone, IAEA, INDC(NDS)-0833, 2021). A site's number counts its element's sites in the structure's order.", "The gradient at Ni is less sure than the known error says. In our repeats of gradients over 0.3 × 10²¹ V/m² that passed our other checks, our DFT code's and VASP's sizes differed by over a quarter at 17 of 48 sites of Ni and 12 of 44 of Ir, against 4% of all others.", "Our tests had no ²H.", "The remaining notes are on the crystal's structure and ground state.", "The gap in r²SCAN is typically 20 to 30% too narrow, by our tests."], "structure": {"cell": {"a": 6.697}, "sites": [["Ca", "4a", 0.3212, 0.3212, 0.3212], ["Mg", "4a", 0.6643, 0.6643, 0.6643], ["Ni", "4a", 0.0461, 0.0461, 0.0461], ["H", "4a", 0.9103, 0.9103, 0.9103], ["H", "12b", 0.0483, 0.561, 0.2407]], "relaxed_in": "r²SCAN", "starting_structure": "a calculated one from the Materials Project"}, "values": {"sites": {"Ca": {"Vzz_1e21_V_per_m2": 3.88, "asymmetry": 0.0, "isotope": "43Ca", "quadrupole_coupling_size_MHz": 3.82, "highest_NQR_line_MHz": 0.819}, "Mg": {"Vzz_1e21_V_per_m2": 2.78, "asymmetry": 0.0, "Vzz_axis": "along ⟨111⟩", "isotope": "25Mg", "quadrupole_coupling_size_MHz": 13.4, "highest_NQR_line_MHz": 4.01}, "Ni": {"Vzz_1e21_V_per_m2": -3.01, "asymmetry": 0.0, "isotope": "61Ni", "quadrupole_coupling_size_MHz": 11.8, "highest_NQR_line_MHz": 5.89}, "H1": {"Vzz_1e21_V_per_m2": 0.74, "asymmetry": 0.0, "isotope": "2H", "quadrupole_coupling_size_MHz": 0.051, "highest_NQR_line_MHz": 0.038}, "H2": {"Vzz_1e21_V_per_m2": 0.72, "asymmetry": 0.49, "isotope": "2H", "quadrupole_coupling_size_MHz": 0.05, "highest_NQR_line_MHz": 0.044}}}, "ground_state": {"method": "r²SCAN", "program": "our DFT code", "energy_above_hull_meV_per_atom": 0, "magnetic_order": "none"}, "notes_on_the_results": {"notes": ["Among the atoms of Mg, Vzz lies along 4 different directions."]}, "run_times": {"this_property": ["Our DFT code, r²SCAN single point with electric field gradients (28 atoms, 128 k-points): 20 s on 4 vCPUs (AMD EPYC)."]}}